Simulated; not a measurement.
{"step": "SiN* → N* + Si*", "face": "TaSi₂(10-12)", "about": "Part of a survey of atoms and small clusters of C, B, Si and P, some with N or O, which a precursor or co-reactant might leave in the thermal atomic layer deposition of TaSi2 on itself. The slab was cut from the crystal at rev-vdW-DF2's lattice (a = 4.800, c = 6.586 Å), and is 7.6 Å thick, with its lowest 52% of atoms held and Si outermost. In rev-vdW-DF2 it had the lowest surface energy of 24 endings of 6 low-index faces that aren't polar, each in its smallest cell, at chemical potentials midway between those of the film's equilibria with its two neighbouring solids. In rev-vdW-DF2's tests of this slab with Cl, CO and an adatom, a finer k-mesh than the energies' moved an energy of adsorption by up to 0.009 eV (0.6%), a wider cell (where the site was the same) by 0.01 eV (0.7%), and more held layers by 0.06 eV (3.8%), where the percentages are of those energies' mean size.", "method": "Plane-wave PAW DFT in our DFT code. rev-vdW-DF2 made the structures and vibrations, from starts that learned potentials proposed, and r²SCAN+rVV10, optB88-vdW and RPBE are single points on those structures. optB88-vdW is close kin to rev-vdW-DF2, so their agreement shows little, and RPBE has no dispersion, so it binds large fragments too weakly. A star marks what is adsorbed. Each fragment is alone in its cell on a clean face, where a film that grows is crowded and rough. Energies are electronic, with no zero-point energy unless they say so. The slab is Ta27Si60, with its lowest 45 atoms held, in a cell of 1.53 nm² by 22.5 Å, with a dipole correction. Its k-mesh is 2×2 shifted for structures and 3×3 shifted for energies, which are extrapolated from a Gaussian smearing of 0.2 eV. Each energy had a search for lower electronic states. rev-vdW-DF2's also tested for a magnet, and the other methods have spin only where it found one. Wavenumbers are with the slab held still, so by the reduced mass the stretch of a bond to one of its atoms is too low, by up to about half where that atom is much the lighter. Reactants and products are each at their lowest found, and apart, from runs that aren't among those timed here. Atoms count as bonded within 1.22 times the sum of their covalent radii plus 0.1 Å, and hollows of different stacking aren't told apart.", "search": "The learned potential PET-MAD began 18 scans and 40 guesses with the bonds half made, and refined the lowest, which it also tried at 24 other places. Another learned potential climbed from 32 copies of the lowest tops. DFT tried 3 of the lowest paths, and a lower one may exist. Moves between sites and conformers are taken to be faster than the step. One calculator jumped between all these structures, which is the likely cause of any warning on its trajectory's energy.", "known_errors": ["Against 15 barriers of small molecules on Ru, Rh, Ir and NiAl, derived from measurements (three are those of functionals that match molecular beams, one of them RPBE), the mean absolute error was 0.41 eV (46% of the mean size) in rev-vdW-DF2, 0.50 (55%) in r²SCAN+rVV10, 0.35 (39%) in optB88-vdW and 0.16 (18%) in RPBE. On average rev-vdW-DF2 put the 7 from the gas 0.56 eV (77%) too low, the 5 splittings on the surface 0.29 eV (31%) too low and the 3 recombinations 0.28 eV (22%) too high. In rev-vdW-DF2, 29 differences between them of over 0.2 eV (0.87 on average) were 58% off, and 86% had the right sign. So rev-vdW-DF2 missed our pass mark (0.2 eV and 25%, with differences under 50% off and 85% right in sign). RPBE met it. Trends between faces are barely tested. No measured case had a halogen, a precursor or a large ligand, or was on Mo or a silicide.", "No measured case had B, Si, P, a bare cluster or a C–C scission, and the error in an energy of formation grows with each atom.", "A random 162 steps were searched again on PET-MAD alone, about three times as hard and from another seed. In rev-vdW-DF2 its top was over 0.1 eV lower (about 14% of a typical barrier) in 24, and that much higher in 11. Only 10 of the lower ones were converged saddles that lead to the products, and those were at most 0.5 eV lower.", "As a test of the program alone, VASP made r²SCAN+rVV10 single points on the same structures for 1099 steps of smaller fragments without spin. Its barriers differed from our DFT code's by a mean 0.004 eV (0.6% of their mean size), and by at most 0.03."], "outcome": "The top is a saddle that was converged on DFT's forces, with a negative curvature along its mode. DFT relaxations from its two sides gave the structures before and after it. Those could stop at 0.05 eV/Å, so either may be a shelf and no true minimum.", "top_above_the_reactants_eV": {"rev-vdW-DF2": 1.03, "r²SCAN+rVV10": 1.04, "optB88-vdW": 0.98, "RPBE": 0.99, "range": "0.06 eV, 6% of their mean size (0.06 eV without RPBE)"}, "reaction_energy_eV": {"rev-vdW-DF2": 0.27, "r²SCAN+rVV10": 0.23, "optB88-vdW": 0.23, "RPBE": 0.17, "range": "0.10 eV, 44% of their mean size (0.04 eV without RPBE)", "signs": "agree"}, "rates": {"about": "By transition-state theory, at kT/h over the highest in free energy of the top and the two sides, with no tunnelling, diffusion or count of equivalent paths. Where two fragments meet, a constant is per site, and is to be multiplied by both coverages. The adsorbate's atoms vibrate harmonically on a rigid slab, with imaginary modes and those under 50 cm⁻¹ raised to that, which understates the entropy of what is loosely bound.", "°C": [200, 300, 400], "forward": {"rev-vdW-DF2_zero_point_change_to_the_top_eV": -0.01, "rev-vdW-DF2_prefactor_over_the_top_at_300_°C_per_s": "3.9e+12", "log10_rate_constant_per_s": {"rev-vdW-DF2": [1.7, 3.6, 5.0], "r²SCAN+rVV10": [1.6, 3.5, 4.9], "optB88-vdW": [2.2, 4.0, 5.3], "RPBE": [2.1, 4.0, 5.3], "range": [0.6, 0.5, 0.4], "range_without_RPBE": [0.6, 0.5, 0.4]}}, "backward": {"rev-vdW-DF2_zero_point_change_to_the_top_eV": -0.01, "rev-vdW-DF2_prefactor_over_the_top_at_300_°C_per_s": "5.0e+12", "log10_rate_constant_per_s": {"rev-vdW-DF2": [4.7, 6.1, 7.1], "r²SCAN+rVV10": [4.2, 5.7, 6.8], "optB88-vdW": [4.8, 6.2, 7.2], "RPBE": [4.0, 5.6, 6.6], "range": [0.8, 0.6, 0.6], "range_without_RPBE": [0.6, 0.5, 0.4]}}}, "in_rev-vdW-DF2": {"apart": {"SiN*": "N to 1 Si and 2 Ta; Si to 2 Si and 2 Ta", "N*": "N to 1 Si and 2 Ta", "Si*": "Si to 3 Si and 1 Ta"}, "along_the_path": {"before": {"eV_against_the_top_on_the_structures_mesh": -0.77, "parting_N1–Si2_Å": 1.86, "bonded": "N to 1 Si and 2 Ta; Si to 2 Si and 1 Ta"}, "top": {"eV_against_the_top_on_the_structures_mesh": 0.0, "parting_N1–Si2_Å": 3.93, "bonded": "N to 1 Si and 2 Ta; Si to 2 Si"}, "after": {"eV_against_the_top_on_the_structures_mesh": -0.6, "parting_N1–Si2_Å": 5.67, "bonded": "N to 1 Si and 2 Ta; Si to 3 Si and 2 Ta"}}, "at_the_top": {"bonds_to_the_slab_Å": {"N1–Si(s)": [1.75], "N1–Ta(s)": [2.0, 2.12], "Si2–Si(s)": [2.35, 2.37]}, "bader_charge_e": -1.51, "bader_charges_e": {"N1": -1.7, "Si2": 0.2}, "work_function_eV": {"clean": 4.94, "with_it": 4.9}, "d_band_centre_of_the_bonded_atoms_when_clean_eV": 0.59, "largest_move_of_a_slab_atom_Å": 0.74, "wavenumbers_cm-1": "64i 255 275 369 424 685", "structure_Å": "N1 0.00 0.00 -0.19; Si2 -1.71 3.28 1.14; Ta(s) -1.16 1.16 -1.54; Ta(s) 1.76 0.04 -1.15; Si(s) -1.23 -1.24 -0.10; Si(s) -0.27 3.74 -0.69; Si(s) -3.31 2.11 -0.13"}}, "notes_on_the_results": {"doubts": ["N* moves an atom of the slab by 0.77 Å, so it doesn't simply lie on the face as that was cut."]}, "run_times": ["a search for a fragment's poses with the learned potential PET-MAD (89 atoms): 236 s on 16 vCPUs (Intel Xeon).", "a search for a step's saddles with the learned potential PET-MAD (89 atoms): 376 s on 16 vCPUs (AMD EPYC).", "rev-vdW-DF2 search for a saddle and its ends in our DFT code, with the learned potential PET-MAD choosing the steps (89 atoms): 961 s on 16 vCPUs (AMD EPYC).", "rev-vdW-DF2 relaxation of a slab in our DFT code (87 atoms): 36 s on 16 vCPUs (AMD EPYC).", "rev-vdW-DF2 single point on a slab in our DFT code, with a search for lower electronic states, 3 runs (87 to 89 atoms): 24 to 279 s each on 16 vCPUs (AMD EPYC).", "r²SCAN+rVV10 single point on a slab in our DFT code, with a search for lower electronic states, 2 runs (87 to 89 atoms): 109 to 237 s each on 16 vCPUs (AMD EPYC, Intel Xeon).", "optB88-vdW single point on a slab in our DFT code, with a search for lower electronic states, 2 runs (87 to 89 atoms): 45 to 64 s each on 16 vCPUs (AMD EPYC).", "RPBE single point on a slab in our DFT code, with a search for lower electronic states, 2 runs (87 to 89 atoms): 39 to 91 s each on 16 vCPUs (AMD EPYC, Intel Xeon).", "searches for saddles and their ends with a learned potential, and not DFT (89 atoms): 6 s on one shared H100.", "rev-vdW-DF2 force constants of an adsorbate by finite differences in our DFT code (89 atoms): 598 s on 16 vCPUs (Intel Xeon)."]}